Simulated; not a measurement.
{"series": "Ions by the loss of Br from PBrX2, in the gas", "what_changes": "the ligand X", "about": "These values are gathered from the members' own records, and the series may have further members that aren't given here. A pair of members is compared in the methods that have both. The methods disagree on it if two put it in opposite orders, each by more than any stated margin, and it's otherwise too close to tell if one is within that margin. Signs are counted likewise. A percentage is null where the mean size is within the margin. Agreement between methods doesn't show that they're right.", "quantities": [{"quantity": "the threshold at 0 K of dissociative attachment, with the electron on what is lost, in eV", "methods_and_checks": ["A threshold is the least energy that an electron has to bring for the parts at rest, with no barrier or resonance calculated, and a negative one means that the step gives out energy. Single points in PySCF, in a triple-zeta basis with diffuse functions (quadruple zeta for CCSD(T)), on ωB97X-D3(BJ) structures, with a shared spin–orbit shift and, unless the value is vertical, zero-point energy. A member may never have been made. Each ion has the lowest form that any start reached. Other isomers weren't searched for, and may lie lower. Thresholds of attachment aren't checked against measurements."], "members": [{"member": "e⁻ + PH2Br → PH2 + Br⁻ (X = H)", "ωB97M-V": -0.52, "PBE0-D3(BJ)": -0.52, "r²SCAN-D4": -0.63, "B2GP-PLYP-D3(BJ)": -0.59, "CCSD(T)": -0.61}, {"member": "e⁻ + PF2Br → PF2 + Br⁻ (X = F)", "ωB97M-V": -0.28, "PBE0-D3(BJ)": -0.29, "r²SCAN-D4": -0.3, "B2GP-PLYP-D3(BJ)": -0.35, "CCSD(T)": -0.33}, {"member": "e⁻ + PCl2Br → PCl2 + Br⁻ (X = Cl)", "ωB97M-V": -0.65, "PBE0-D3(BJ)": -0.65, "r²SCAN-D4": -0.71, "B2GP-PLYP-D3(BJ)": -0.68, "CCSD(T)": -0.7}], "agreement": {"margin": 0.05, "all methods": {"on_each_member's_sign": {"agree": 3, "disagree": 0}, "on_each_pair's_order": {"agree": 3, "disagree": 0}}, "PBE0-D3(BJ) against ωB97M-V": {"on_each_member's_sign": {"agree": 3, "disagree": 0}, "on_each_pair's_order": {"agree": 3, "disagree": 0}, "mean_difference": -0.00333, "mean_absolute_difference_as_percent_of_the_mean_size": 0.7, "mean_absolute_difference_in_changes_between_members_as_percent_of_their_mean_size": 2.7}, "r²SCAN-D4 against ωB97M-V": {"on_each_member's_sign": {"agree": 3, "disagree": 0}, "on_each_pair's_order": {"agree": 3, "disagree": 0}, "mean_difference": -0.0633, "mean_absolute_difference_as_percent_of_the_mean_size": 13.1, "mean_absolute_difference_in_changes_between_members_as_percent_of_their_mean_size": 24.3}, "B2GP-PLYP-D3(BJ) against ωB97M-V": {"on_each_member's_sign": {"agree": 3, "disagree": 0}, "on_each_pair's_order": {"agree": 3, "disagree": 0}, "mean_difference": -0.0567, "mean_absolute_difference_as_percent_of_the_mean_size": 11.7, "mean_absolute_difference_in_changes_between_members_as_percent_of_their_mean_size": 10.8}, "CCSD(T) against ωB97M-V": {"on_each_member's_sign": {"agree": 3, "disagree": 0}, "on_each_pair's_order": {"agree": 3, "disagree": 0}, "mean_difference": -0.0633, "mean_absolute_difference_as_percent_of_the_mean_size": 13.1, "mean_absolute_difference_in_changes_between_members_as_percent_of_their_mean_size": 10.8}}}, {"quantity": "the threshold at 0 K of dissociative ionisation, in eV", "methods_and_checks": ["A threshold is the least energy that an electron has to bring for the parts at rest, with no barrier or resonance calculated, and a negative one means that the step gives out energy. Single points in PySCF, in a triple-zeta basis with diffuse functions (quadruple zeta for CCSD(T)), on ωB97X-D3(BJ) structures, with a shared spin–orbit shift and, unless the value is vertical, zero-point energy. A member may never have been made. Each ion has the lowest form that any start reached. Other isomers weren't searched for, and may lie lower. The check that follows covers only the members that are marked as within it. On 16 measured thresholds of dissociative ionisation (of halomethanes, three hydrides and three carbonyls), ωB97M-V is off by a mean of 0.25 eV (2.1%), which passes the limit of 3% that was set beforehand, as do its trends."], "members": [{"member": "e⁻ + PH2Br → PH2⁺ + Br + 2 e⁻ (X = H)", "ωB97M-V": 12.39, "PBE0-D3(BJ)": 12.73, "r²SCAN-D4": 12.85, "B2GP-PLYP-D3(BJ)": 12.44, "CCSD(T)": 12.44}, {"member": "e⁻ + PF2Br → PF2⁺ + Br + 2 e⁻ (X = F)", "ωB97M-V": 11.68, "PBE0-D3(BJ)": 12.0, "r²SCAN-D4": 12.05, "B2GP-PLYP-D3(BJ)": 11.76, "CCSD(T)": 11.75}, {"member": "e⁻ + PCl2Br → PCl2⁺ + Br + 2 e⁻ (X = Cl)", "ωB97M-V": 11.07, "PBE0-D3(BJ)": 11.31, "r²SCAN-D4": 11.31, "B2GP-PLYP-D3(BJ)": 11.15, "CCSD(T)": 11.15}], "agreement": {"margin": 0.05, "all methods": {"on_each_member's_sign": {"agree": 3, "disagree": 0}, "on_each_pair's_order": {"agree": 3, "disagree": 0}}, "PBE0-D3(BJ) against ωB97M-V": {"on_each_member's_sign": {"agree": 3, "disagree": 0}, "on_each_pair's_order": {"agree": 3, "disagree": 0}, "mean_difference": 0.3, "mean_absolute_difference_as_percent_of_the_mean_size": 2.6, "mean_absolute_difference_in_changes_between_members_as_percent_of_their_mean_size": 7.6}, "r²SCAN-D4 against ωB97M-V": {"on_each_member's_sign": {"agree": 3, "disagree": 0}, "on_each_pair's_order": {"agree": 3, "disagree": 0}, "mean_difference": 0.357, "mean_absolute_difference_as_percent_of_the_mean_size": 3.0, "mean_absolute_difference_in_changes_between_members_as_percent_of_their_mean_size": 16.7}, "B2GP-PLYP-D3(BJ) against ωB97M-V": {"on_each_member's_sign": {"agree": 3, "disagree": 0}, "on_each_pair's_order": {"agree": 3, "disagree": 0}, "mean_difference": 0.07, "mean_absolute_difference_as_percent_of_the_mean_size": 0.6, "mean_absolute_difference_in_changes_between_members_as_percent_of_their_mean_size": 2.3}, "CCSD(T) against ωB97M-V": {"on_each_member's_sign": {"agree": 3, "disagree": 0}, "on_each_pair's_order": {"agree": 3, "disagree": 0}, "mean_difference": 0.0667, "mean_absolute_difference_as_percent_of_the_mean_size": 0.6, "mean_absolute_difference_in_changes_between_members_as_percent_of_their_mean_size": 2.3}}}, {"quantity": "the threshold at 0 K of dissociative attachment, with the electron on what remains, in eV", "methods_and_checks": ["A threshold is the least energy that an electron has to bring for the parts at rest, with no barrier or resonance calculated, and a negative one means that the step gives out energy. Single points in PySCF, in a triple-zeta basis with diffuse functions (quadruple zeta for CCSD(T)), on ωB97X-D3(BJ) structures, with a shared spin–orbit shift and, unless the value is vertical, zero-point energy. A member may never have been made. Each ion has the lowest form that any start reached. Other isomers weren't searched for, and may lie lower. Thresholds of attachment aren't checked against measurements."], "members": [{"member": "e⁻ + PH2Br → PH2⁻ + Br (X = H)", "ωB97M-V": 1.48, "PBE0-D3(BJ)": 1.6, "r²SCAN-D4": 1.57, "B2GP-PLYP-D3(BJ)": 1.54, "CCSD(T)": 1.44}, {"member": "e⁻ + PF2Br → PF2⁻ + Br (X = F)", "ωB97M-V": 2.19, "PBE0-D3(BJ)": 2.34, "r²SCAN-D4": 2.44, "B2GP-PLYP-D3(BJ)": 2.24, "CCSD(T)": 2.19}, {"member": "e⁻ + PCl2Br → PCl2⁻ + Br (X = Cl)", "ωB97M-V": 0.95, "PBE0-D3(BJ)": 1.14, "r²SCAN-D4": 1.2, "B2GP-PLYP-D3(BJ)": 1.02, "CCSD(T)": 0.92}], "agreement": {"margin": 0.05, "all methods": {"on_each_member's_sign": {"agree": 3, "disagree": 0}, "on_each_pair's_order": {"agree": 3, "disagree": 0}}, "PBE0-D3(BJ) against ωB97M-V": {"on_each_member's_sign": {"agree": 3, "disagree": 0}, "on_each_pair's_order": {"agree": 3, "disagree": 0}, "mean_difference": 0.153, "mean_absolute_difference_as_percent_of_the_mean_size": 10.0, "mean_absolute_difference_in_changes_between_members_as_percent_of_their_mean_size": 5.6}, "r²SCAN-D4 against ωB97M-V": {"on_each_member's_sign": {"agree": 3, "disagree": 0}, "on_each_pair's_order": {"agree": 3, "disagree": 0}, "mean_difference": 0.197, "mean_absolute_difference_as_percent_of_the_mean_size": 12.8, "mean_absolute_difference_in_changes_between_members_as_percent_of_their_mean_size": 12.9}, "B2GP-PLYP-D3(BJ) against ωB97M-V": {"on_each_member's_sign": {"agree": 3, "disagree": 0}, "on_each_pair's_order": {"agree": 3, "disagree": 0}, "mean_difference": 0.06, "mean_absolute_difference_as_percent_of_the_mean_size": 3.9, "mean_absolute_difference_in_changes_between_members_as_percent_of_their_mean_size": 1.6}, "CCSD(T) against ωB97M-V": {"on_each_member's_sign": {"agree": 3, "disagree": 0}, "on_each_pair's_order": {"agree": 3, "disagree": 0}, "mean_difference": -0.0233, "mean_absolute_difference_as_percent_of_the_mean_size": 1.5, "mean_absolute_difference_in_changes_between_members_as_percent_of_their_mean_size": 3.2}}}]}